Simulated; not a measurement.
{"formula": "PbNbVO6", "space_group": "P3", "property": "spin–orbit splittings at the band edges", "method": {"name": "r²SCAN with spin–orbit coupling", "program": "dft", "known_error": "In our tests on 11 semiconductors with no atom heavier than tellurium, r²SCAN's split-off energies were typically 5% under the measured ones (in Carrier and Wei, arXiv:cond-mat/0403409), while its gaps are usually too narrow, and its spin splittings have had only one test against measurement (Sakano et al., arXiv:1205.3005)."}, "notes": ["The bands, and so the gap, were made self-consistent with spin–orbit coupling, with no atom moved.", "Coordinates of k are in the reciprocal axes of the conventional cell.", "The remaining notes are on the crystal's structure and ground state.", "In our tests on thirteen oxides of pentavalent V, the gap in r²SCAN was from 13% narrower than the measured one to 30% wider, and more often wider."], "values": {"r²SCAN_gap_without_the_coupling_eV": 2.09, "r²SCAN_gap_with_the_coupling_eV": 2.04, "valence_top_at": "A", "conduction_bottom_at": "near k = (0.41, 0.11, 0.39)", "valence_spin_splitting_meV": 0, "valence_spin_splitting_coefficient_α_eV_Å": "under 0.05", "conduction_spin_splitting_meV": 55}, "structure": {"cell": {"a": 5.177, "c": 5.33}, "sites": [["Pb", "1a", 0, 0, 0], ["Nb", "1b", "1/3", "2/3", 0.4365], ["V", "1c", "2/3", "1/3", 0.5417], ["O", "3d", 0.3804, 0.0147, 0.2839], ["O", "3d", 0.4004, 0.3897, 0.6911]], "relaxed_in": "r²SCAN", "starting_structure": "a calculated one from the Alexandria database"}, "ground_state": {"method": "r²SCAN", "program": "dft", "energy_above_hull_meV_per_atom": 41, "magnetic_order": "none"}, "notes_on_the_results": {"notes": ["Without the coupling, neither edge is a threefold level that lies clear of the other bands, so no split-off energy is given.", "Spins at the valence edge: the band's two branches lie within 1 meV of each other. Near A they have no splitting that is linear in k, or one with a coefficient under 0.05 eV Å. The fit gives about 0.036, which is too small to be resolved here.", "Spins at the conduction edge: the band's two branches lie 55 meV apart. The edge is a valley away from the k-points at which time reversal makes them meet, so it has no linear coefficient. Of such points the band comes nearest to the edge at L, 20 meV higher, near which its branches part by 2αk, with α of 0.21 eV Å roughly along [3 1 3] and next to nothing across it."]}, "run_times": {"this_property": ["r²SCAN+SOC single point with band energies (9 atoms, 81 k-points, with a search for the band edges over many further k-points): 8 s on 16 vCPUs (AMD EPYC)."]}}